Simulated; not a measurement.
{"molecule": "Zr(OEt)4", "what": "How tetraethoxozirconium ionises, takes up an electron and breaks into ions, in the gas", "formula": "C8H20O4Zr", "ligands": {"OEt": "ethoxo"}, "about": "Each species is calculated as one molecule in vacuum, in its lowest form found. Molecules are chosen to fill series, and some have never been made.", "series": ["The ions of M(OEt)4, in the gas", "The ions of ZrX4, in the gas", "The ions of ZrCl₄₋ₙ(OEt)ₙ, in the gas", "The ions of Zr(OEt)ₙ, in the gas", "Ions by the loss of OEt from M(OEt)4, in the gas", "Ions by the loss of X from ZrX4, in the gas", "Ions by the loss of OEt from Zr(OEt)ₙ, in the gas"], "method": {"program": "PySCF 2.15.1, with density fitting. Our own code converges most of its orbitals, by direct minimisation, moves the atoms, and does some of its sums in a faster order.", "structures": "Relaxed in ωB97X-D3(BJ) and def2-TZVP (def2-SVP on C and H past 12 atoms), with core potentials beyond Kr, and with diffuse s and p functions for an anion. Differences of its forces gave the harmonic vibrations. Hirshfeld's charges and spins rest on spherical, spin-restricted Hartree–Fock atoms in their ground configurations, with fractional fillings.", "search": "A neutral's shapes, conformers and spins were searched with the learned potential OrbMol-v2, and then with DFT. Each ion was relaxed in its likely spins, first in def2-SVP, from the neutral's structure, from forms that the potential proposed and, with up to 8 atoms, from stretched and bent ones. It's the lowest form that any start reached, even if its bonds changed. Other isomers weren't searched for, and may lie lower.", "energies": "Differences of single points on those structures, with all electrons and scalar relativity (X2C), in x2c-TZVPPall with diffuse s, p and d functions (on H, x2c-TZVPall with a diffuse s). Each electronic state is the lowest found in ωB97X-D3(BJ), and the other methods start from it. Open shells are unrestricted, and so is a singlet where that was found to lower it. The main method is ωB97M-V, whose VV10 term is added after convergence, and B2GP-PLYP is a double hybrid. Each species has the spin that is lowest in ωB97M-V, unless all three other functionals put another lower. PBE0, and r²SCAN more so, tend to spread a hole or an extra electron too widely, which makes such ions too stable. An anion counts only if it holds its electron, in ωB97M-V and at its own structure, since the energy of one that doesn't depends on the basis.", "shared_terms": "Every method's value includes the same spin–orbit shift, from two-component X2C with Boettger's screening, in a split-valence basis, with 30% exact and 70% non-collinear Slater exchange, whose spin part is scaled where a transition metal's spin would otherwise change. In tests that scaling itself lowered a state by up to 0.14 eV (2% of an ionisation energy), and which states had it isn't recorded. The shift can also miss much of a degenerate level's lowering, which matters most in small radicals of heavy metals. Adiabatic values and thresholds are for 0 K, with the same unscaled zero-point energies. Vertical ones have none. An affinity is positive where the anion lies below the neutral.", "neutrals_whose_search_was_refined_in_PBE0-D3(BJ)_in_dft": ["Zr(OEt)4", "Zr(OEt)3", "OEt"]}, "checks_against_measurements": ["On 24 measured vertical ionisation energies of transition metals' compounds (d⁰ and d¹⁰ halides and oxides, metallocenes and two carbonyls), ωB97M-V is off by a mean of 0.22 eV (2.3%), which passes the limit of 5% that was set beforehand, as do its trends. It had no case like this one, so this counts as unchecked.", "On 23 measured adiabatic ionisation energies of transition metals' compounds (small oxides, carbonyls, Cp compounds and three monofluorides), ωB97M-V is off by a mean of 0.22 eV (2.9%), which passes the limit of 5% that was set beforehand, as do its trends. It had no case like this one, so this counts as unchecked.", "On 36 measured adiabatic electron affinities of transition metals' compounds (mostly oxides and carbonyls, with only two halides), ωB97M-V is off by a mean of 0.20 eV (9.8%), which passes the limit of 12% that was set beforehand, as do its trends. It had no case like this one, so this counts as unchecked.", "On 14 measured vertical detachment energies (two thirds of them of metal halides' closed-shell anions), ωB97M-V is off by a mean of 0.13 eV (2.7%), but that is too few to judge. It gave no value for 1 more. Its mean signed error is -2.0%, and its largest is 0.22 eV. Its differences between related molecules are 17% off, and 5 of the 5 that are clearly not zero have the right sign. The other methods' mean errors are PBE0-D3(BJ) 11.1% on 14, r²SCAN-D4 15.0% on 14, B2GP-PLYP-D3(BJ) 5.4% on 14, CCSD(T) 1.2% on 14.", "On 16 measured thresholds of dissociative ionisation (of halomethanes, three hydrides and three carbonyls), ωB97M-V is off by a mean of 0.25 eV (2.1%), which passes the limit of 3% that was set beforehand, as do its trends. It had no case like this one, so this counts as unchecked.", "Vertical affinities and the other thresholds have no check of their own."], "check_of_the_search": "120 of these molecules, of up to 25 atoms, were drawn at random and calculated again from other starts, with twice the search. Of 63 main-group ones, 59 kept their ionisation energies and adiabatic affinity within 0.05 eV (about 0.5% of an ionisation energy), and in 1 a value changed by over 0.2 eV or only one search found the ion. Of 57 with a transition metal, 54 kept their ionisation energies and adiabatic affinity within 0.05 eV (about 0.5% of an ionisation energy), and in none a value changed by over 0.2 eV or only one search found the ion.", "check_in_a_second_code": "Psi4 1.11 repeated ωB97M-V's single points for 56 small molecules drawn at random, from its own first guess and with no search for the electronic state. Of 99 adiabatic ionisation energies and affinities, 88 agree within 0.02 eV (about 0.2% of an ionisation energy, or 1% of an affinity), and 9 differ by over 0.1 eV. In 8 of those Psi4's total energies are the higher, as they would be if it stopped in a higher state. The median difference is 0.3 meV. ", "doubts": ["Some of these results are doubtful; see the notes after them."], "ionisation": {"vertical_ionisation_energy": {"eV": {"ωB97M-V": 9.49, "PBE0-D3(BJ)": 8.81, "r²SCAN-D4": 8.31, "B2GP-PLYP-D3(BJ)": 9.36}, "agreement": "They agree on its sign, and span 1.18 eV (12% of ωB97M-V's).", "of_which_eV": {"spin–orbit": 0.0}}, "adiabatic_ionisation_energy": {"eV": {"ωB97M-V": 8.73, "PBE0-D3(BJ)": 8.53, "r²SCAN-D4": 8.37, "B2GP-PLYP-D3(BJ)": 8.79}, "agreement": "They agree on its sign, and span 0.42 eV (5% of ωB97M-V's).", "of_which_eV": {"zero-point": -0.05, "spin–orbit": 0.0}}, "the_ion's_relaxation_from_the_neutral's_structure_in_ωB97M-V_eV": -0.7, "the_orbital_that_is_emptied_in_ωB97M-V": {"percent_on": {"O 2p": 75, "H 1s": 15, "C 2p": 8}, "rms_radius_Å": 2.4, "without_that_electron_it_is_a": "doublet"}}, "attachment": {"adiabatic_electron_affinity": {"eV": {"ωB97M-V": -0.48, "PBE0-D3(BJ)": -0.45, "r²SCAN-D4": -0.31, "B2GP-PLYP-D3(BJ)": -0.57}, "agreement": "They agree on its sign, and span 0.26 eV (54% of ωB97M-V's).", "of_which_eV": {"zero-point": 0.09, "spin–orbit": 0.0}}, "anion's_vertical_detachment_energy": {"eV": {"ωB97M-V": 0.99, "PBE0-D3(BJ)": 1.02, "r²SCAN-D4": 1.04, "B2GP-PLYP-D3(BJ)": 0.92}, "agreement": "They agree on its sign, and span 0.12 eV (12% of ωB97M-V's).", "of_which_eV": {"spin–orbit": 0.0}}, "the_extra_electron's_orbital_in_the_relaxed_anion_in_ωB97M-V": {"percent_on": {"Zr 4d": 61, "Zr 5s": 29, "O 2p": 5}, "rms_radius_Å": 2.0, "without_that_electron_it_is_a": "singlet"}, "notes": ["At the neutral's structure, Zr(OEt)4⁻ isn't bound in these calculations, so no vertical affinity is given.", "In ωB97M-V the anion lies above the neutral and a free electron, so it's at best metastable."]}, "breaking": {"a_threshold_is": "The least energy that an electron has to bring, for two parts at rest in their lowest forms. An ion can appear later than that, since no barrier or rate of breaking is calculated, and attachment happens only at the molecule's resonances, which aren't calculated either. A negative threshold means that the step gives out energy. To break a bond into neutrals or an ion pair, an electron usually has to excite the molecule first, which can take several eV more than the energy given. Only the breaks that are listed were calculated, and another, such as one within a ligand or the loss of H2 or HX, may need less.", "breaks": [{"parts": [{"species": "Zr(OEt)3", "name": "triethoxozirconium", "spins": {"Zr(OEt)3": "doublet", "Zr(OEt)3⁺": "singlet", "Zr(OEt)3⁻": "singlet"}, "in_ωB97M-V_eV": {"adiabatic ionisation energy": 5.74, "adiabatic electron affinity": 0.26}}, {"species": "OEt", "name": "ethoxyl radical", "spins": {"OEt": "doublet", "OEt⁺": "singlet", "OEt⁻": "singlet"}, "in_ωB97M-V_eV": {"adiabatic ionisation energy, to OEt⁺ (rearranged)": 6.28, "adiabatic electron affinity": 1.55}, "notes": ["OEt⁺ has 1 stretched or broken C–H bond (1.89 Å) and 1 new O–H contact at a bonding distance (0.98 Å).", "In the search's def2-SVP, the lowest form with the neutral's bonds is a triplet 3.9 eV higher, which may not be a minimum."]}], "thresholds": [{"bond dissociation energy at 0 K": "Zr(OEt)4 → Zr(OEt)3 + OEt", "eV": {"ωB97M-V": 4.8, "PBE0-D3(BJ)": 4.63, "r²SCAN-D4": 4.58, "B2GP-PLYP-D3(BJ)": 4.92}, "agreement": "They agree on its sign, and span 0.34 eV (7% of ωB97M-V's).", "of_which_eV": {"zero-point": -0.16, "spin–orbit": 0.0}}, {"dissociative ionisation": "e⁻ + Zr(OEt)4 → Zr(OEt)3⁺ + OEt + 2 e⁻", "eV": {"ωB97M-V": 10.55, "PBE0-D3(BJ)": 10.35, "r²SCAN-D4": 10.3, "B2GP-PLYP-D3(BJ)": 10.6}, "agreement": "They agree on its sign, and span 0.30 eV (3% of ωB97M-V's).", "of_which_eV": {"zero-point": -0.11, "spin–orbit": 0.0}, "dissociation_energy_of_Zr(OEt)4⁺_into_these_in_ωB97M-V_eV": 1.81}, {"dissociative ionisation": "e⁻ + Zr(OEt)4 → Zr(OEt)3 + OEt⁺ (rearranged) + 2 e⁻", "eV": {"ωB97M-V": 11.08, "PBE0-D3(BJ)": 11.04, "r²SCAN-D4": 11.02, "B2GP-PLYP-D3(BJ)": 11.21}, "agreement": "They agree on its sign, and span 0.19 eV (2% of ωB97M-V's).", "of_which_eV": {"zero-point": -0.04, "spin–orbit": 0.0}, "dissociation_energy_of_Zr(OEt)4⁺_into_these_in_ωB97M-V_eV": 2.35}, {"dissociative attachment": "e⁻ + Zr(OEt)4 → Zr(OEt)3⁻ + OEt", "eV": {"ωB97M-V": 4.55, "PBE0-D3(BJ)": 4.43, "r²SCAN-D4": 4.4, "B2GP-PLYP-D3(BJ)": 4.63}, "agreement": "They agree on its sign, and span 0.23 eV (5% of ωB97M-V's).", "of_which_eV": {"zero-point": -0.22, "spin–orbit": 0.0}, "dissociation_energy_of_Zr(OEt)4⁻_into_these_in_ωB97M-V_eV": 4.07}, {"dissociative attachment": "e⁻ + Zr(OEt)4 → Zr(OEt)3 + OEt⁻", "eV": {"ωB97M-V": 3.26, "PBE0-D3(BJ)": 3.18, "r²SCAN-D4": 3.09, "B2GP-PLYP-D3(BJ)": 3.32}, "agreement": "They agree on its sign, and span 0.23 eV (7% of ωB97M-V's).", "of_which_eV": {"zero-point": -0.16, "spin–orbit": 0.0}, "dissociation_energy_of_Zr(OEt)4⁻_into_these_in_ωB97M-V_eV": 2.78}, {"ion pair": "e⁻ + Zr(OEt)4 → Zr(OEt)3⁺ + OEt⁻ + e⁻", "eV": {"ωB97M-V": 9.0, "PBE0-D3(BJ)": 8.9, "r²SCAN-D4": 8.8, "B2GP-PLYP-D3(BJ)": 8.99}, "agreement": "They agree on its sign, and span 0.20 eV (2% of ωB97M-V's).", "of_which_eV": {"zero-point": -0.1, "spin–orbit": 0.0}}]}], "notes": ["In ωB97M-V the lowest dissociative ionisation here is e⁻ + Zr(OEt)4 → Zr(OEt)3⁺ + OEt + 2 e⁻, at 10.55 eV. It's the lowest in the other methods too.", "In ωB97M-V the lowest dissociative attachment here is e⁻ + Zr(OEt)4 → Zr(OEt)3 + OEt⁻, at 3.26 eV. It's the lowest in the other methods too."]}, "structures": [{"species": "Zr(OEt)4", "spin": "singlet", "in_ωB97X-D3(BJ)": {"parts": [{"part": "Zr", "count": 1, "Hirshfeld_charge_e": 0.84}, {"part": "OEt", "count": 4, "distances_Å": {"Zr–O": 1.931}, "Hirshfeld_charge_e": -0.21}], "angles_degrees": {"O–Zr–O": [109, 110]}, "zero_point_energy_eV": 7.655, "atoms_Å": "Zr 0.000 0.000 0.000; C -3.256 1.438 -1.932; C -1.787 1.708 -2.223; O -0.955 1.020 -1.334; H -3.902 1.984 -2.639; H -3.476 0.362 -2.020; H -3.512 1.758 -0.909; H -1.543 1.402 -3.258; H -1.579 2.792 -2.149; C 3.671 -1.542 -0.733; C 2.351 -1.878 -1.413; O 1.295 -1.138 -0.872; H 3.618 -1.766 0.344; H 3.904 -0.472 -0.850; H 4.496 -2.128 -1.169; H 2.132 -2.957 -1.303; H 2.421 -1.671 -2.498; C 3.204 1.814 1.649; C 1.735 2.013 1.995; O 0.910 1.205 1.205; H 3.499 0.764 1.806; H 3.390 2.068 0.594; H 3.845 2.453 2.279; H 1.452 3.072 1.849; H 1.561 1.777 3.061; C -3.574 -1.696 0.744; C -2.295 -1.825 1.560; O -1.251 -1.086 0.994; H -3.890 -0.643 0.686; H -3.415 -2.065 -0.282; H -4.390 -2.280 1.200; H -2.469 -1.474 2.595; H -1.994 -2.887 1.626"}}, {"species": "Zr(OEt)4⁺", "spin": "doublet", "⟨S²⟩_in_ωB97M-V": 0.76, "starts_relaxed": {"by the learned potential": 38, "by DFT": 3}, "in_ωB97X-D3(BJ)": {"parts": [{"part": "Zr", "count": 1, "Hirshfeld_charge_e": 0.9, "Hirshfeld_spin": 0.01}, {"part": "OEt", "count": 2, "distances_Å": {"Zr–O": 1.894}, "Hirshfeld_charge_e": -0.09, "Hirshfeld_spin": 0.02}, {"part": "OEt", "count": 1, "distances_Å": {"Zr–O": 1.883}, "Hirshfeld_charge_e": -0.09, "Hirshfeld_spin": 0.0}, {"part": "OEt", "count": 1, "distances_Å": {"Zr–O": 2.232}, "Hirshfeld_charge_e": 0.39, "Hirshfeld_spin": 0.96}], "angles_degrees": {"O–Zr–O": [104, 105, 110, 113]}, "zero_point_energy_eV": 7.604, "atoms_Å": "Zr 0.000 0.000 0.000; C 1.134 -3.516 -1.041; C 2.077 -2.329 -0.986; O 1.398 -1.164 -0.527; H 0.303 -3.324 -1.739; H 1.669 -4.413 -1.389; H 0.718 -3.731 -0.044; H 2.916 -2.521 -0.297; H 2.499 -2.108 -1.981; C -2.992 -2.537 0.170; C -2.476 -1.705 1.329; O -1.380 -0.893 0.918; H -2.205 -3.205 -0.214; H -3.341 -1.891 -0.651; H -3.839 -3.160 0.497; H -3.261 -1.038 1.721; H -2.130 -2.346 2.156; C -2.648 0.686 -2.731; C -1.391 1.517 -2.552; O -0.639 1.062 -1.432; H -3.225 1.051 -3.595; H -3.291 0.749 -1.839; H -2.397 -0.371 -2.914; H -1.640 2.577 -2.380; H -0.746 1.460 -3.444; C 2.593 2.278 -0.286; C 2.013 2.316 1.108; O 0.979 1.465 1.369; H 1.826 2.537 -1.034; H 3.416 3.002 -0.374; H 2.991 1.276 -0.514; H 1.649 3.327 1.436; H 2.756 2.135 1.930"}}, {"species": "Zr(OEt)4⁻", "spin": "doublet", "⟨S²⟩_in_ωB97M-V": 0.75, "starts_relaxed": {"by the learned potential": 38, "by DFT": 3}, "in_ωB97X-D3(BJ)": {"parts": [{"part": "Zr", "count": 1, "Hirshfeld_charge_e": 0.55, "Hirshfeld_spin": 0.84}, {"part": "OEt", "count": 2, "distances_Å": {"Zr–O": 2.041}, "Hirshfeld_charge_e": -0.38, "Hirshfeld_spin": 0.04}, {"part": "OEt", "count": 2, "distances_Å": {"Zr–O": 2.019}, "Hirshfeld_charge_e": -0.39, "Hirshfeld_spin": 0.04}], "angles_degrees": {"O–Zr–O": [89, 93, 99, 150, 151]}, "zero_point_energy_eV": 7.562, "atoms_Å": "Zr 0.000 0.000 0.000; C -1.732 0.439 -3.979; C -1.111 1.157 -2.780; O -1.157 0.374 -1.639; H -1.710 1.073 -4.884; H -1.182 -0.493 -4.191; H -2.780 0.171 -3.764; H -0.066 1.441 -3.034; H -1.656 2.115 -2.620; C 2.961 0.346 -3.182; C 2.012 -0.592 -2.433; O 1.648 -0.070 -1.204; H 3.867 0.530 -2.581; H 2.472 1.318 -3.362; H 3.264 -0.081 -4.155; H 2.513 -1.578 -2.308; H 1.121 -0.783 -3.071; C 3.466 0.888 1.599; C 2.109 1.535 1.881; O 1.059 0.683 1.578; H 3.589 -0.020 2.212; H 3.516 0.594 0.539; H 4.297 1.582 1.826; H 2.038 2.479 1.297; H 2.062 1.833 2.953; C -3.769 -1.051 0.173; C -2.583 -1.758 0.832; O -1.502 -0.907 0.995; H -4.109 -0.212 0.803; H -3.456 -0.640 -0.799; H -4.617 -1.745 0.023; H -2.902 -2.166 1.817; H -2.305 -2.639 0.212"}}], "notes_on_the_results": {"doubts": ["OEt keeps 1 imaginary mode, of up to 64i cm⁻¹, which pushing the atoms that way didn't remove.", "In r²SCAN-D4 the adiabatic ionisation energy is above the vertical one, by up to 0.11 eV in electronic energy, which a method's own lowest structures and states couldn't give. These are single points on ωB97X-D3(BJ)'s, so at least one of the two values is poor there."]}, "run_times": ["ωB97X-D3(BJ) relaxations of a neutral species, with its vibrations, and its single points in four functionals and with spin–orbit coupling, and its ions at that structure, its Hartree–Fock orbitals and its dipole in small fields, in PySCF, 2 runs (25 to 33 atoms): 8,661 to 11,994 s each on 16 vCPUs (Intel Xeon).", "search over the ions' shapes, conformers and spins, with the learned potential OrbMol-v2, 3 runs (8 to 33 atoms): 68 to 321 s each on 4 vCPUs (AMD EPYC, Intel Xeon).", "ωB97X-D3(BJ) relaxations of a cation, with its vibrations, and its single points in four functionals and with spin–orbit coupling, in PySCF, 2 runs (25 to 33 atoms): 1,503 to 4,387 s each on 16 vCPUs (AMD EPYC, Intel Xeon).", "ωB97X-D3(BJ) relaxations of an anion, with its vibrations, and its single points in four functionals and with spin–orbit coupling, in PySCF, 2 runs (25 to 33 atoms): 2,673 to 4,207 s each on 16 vCPUs (AMD EPYC).", "ωB97X-D3(BJ) relaxations of a neutral species, with its vibrations, and its single points in four functionals and with spin–orbit coupling, and its ions at that structure, its Hartree–Fock orbitals and its dipole in small fields, in PySCF (8 atoms): 363 s on 4 vCPUs (AMD EPYC).", "ωB97X-D3(BJ) relaxations of a cation, with its vibrations, and its single points in four functionals and with spin–orbit coupling, in PySCF (8 atoms): 271 s on 4 vCPUs (AMD EPYC).", "ωB97X-D3(BJ) relaxations of an anion, with its vibrations, and its single points in four functionals and with spin–orbit coupling, in PySCF (8 atoms): 289 s on 4 vCPUs (AMD EPYC)."]}